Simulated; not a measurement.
{"subject": "A step of wet etching: the Si–H bond of SiH₃–H, attacked in water by water, with 3 further water molecules", "context": "The molecule can be a dissolved product of etching. The etchant is met in rinses and every aqueous bath. Clusters and etchants are crossed systematically, so this needn't be a workable etch, and one step's rate isn't a film's etch rate.", "cluster_smiles": "[SiH3:1][H:2]", "etchant_smiles": "[OH2:3]", "numbered_atoms": "1 is the centre, 2 leaves it, and 3 or an atom like it attacks. Protons on N, O, S and halogens are free to move, so the names are of the starting forms.", "total_charge": 0, "method": {"search": "A learned potential (OrbMol-v2), with a correction for the solvent that we fitted to DFT, searched at random for the complexes, intermediates and saddles, with protons passing directly or by way of the other molecules. It kept only paths on which the named etchant breaks the named bond, though a water may bind the centre too, and which leave the cluster's other bonds whole. So an attack by another of the molecules, on another bond or on a capping group may be faster. Most of that search ran on a quicker network that we taught to copy the potential, which then refined the lowest. All structures are closed shells, so no path by way of radicals, or of the solid's own electrons and holes, was searched.", "structures_and_vibrations": "B3LYP-D4 in PySCF, in a C-PCM continuum of water with SMD's radii (but at least 2 Å for metals), then converged the lowest candidates, followed each saddle downhill to both its ends by relaxations in short steps, and gave the vibrations, by differences of its forces. Its basis is def2-SVP on H to F, and def2-TZVP on heavier atoms without the main groups' f functions, with diffuse functions on N, chalcogens and halogens. Every structure, vibration and energy here is from DFT or beyond. ", "energies": "Final energies are single points by PySCF, in the def2-TZVPD basis with density fitting, in SMD's continuum of water at 25 °C, with SMD18's radii for Br and I and at least 2 Å for each metal. Elements past Kr have def2's scalar-relativistic core potentials, and there is no other relativity, no spin–orbit coupling and no counterpoise correction. The second continuum is C-PCM, with 1.2 times the van der Waals radii (1.32 Å for H, and at least 2.4 Å for metals) and no surface tensions. The values in a vacuum are on the same structures. There most ions with two or more negative charges don't bind their last electrons, which only the basis holds in. CCSD(T) is a composite estimate of its basis limit in a vacuum, with ωB97M-V's solvation energy added: Hartree–Fock in quadruple zeta, MP2's correlation extrapolated from triple and quadruple zeta (both by PySCF), and Psi4's DLPNO-CCSD(T) less its local MP2 in triple zeta, with its normal cut-offs, but for a tight one on pairs and looser ones on triples. The bases are jun-cc-pV(n+d)Z for H, B to F and Al to Cl, cc-pwCVnZ for the d block, and aug-cc-pwCVnZ less its highest diffuse shell for the heavier p block, with core potentials from Cu on. The d block's outer cores and the heavier p block's d shells are correlated, and other cores are frozen. On 14 small reactions of ours, the local approximation was 0.014 eV (0.6% of their mean size) from canonical CCSD(T) on average, and at most 0.04 eV (3%), and bound every complex a little too weakly.", "charges_and_bond_orders": "Charges, Wiberg's bond orders (both in intrinsic atomic orbitals) and frontier levels are ωB97M-V's in SMD. Atoms are numbered by their lines in that point's own structure, and angles are in degrees.", "free_energies": "A free energy adds to each method's energy the zero-point and thermal terms of a rigid rotor and harmonic oscillator, with Grimme's free-rotor entropy for soft modes, at 1 mol/L. Each state is the lowest arrangement that was found for it, with no symmetry number or entropy of conformers, so values are for one bond. Changes of conformer and of hydrogen bonds, the moves of protons away from an intermediate's centre or within the reactants' and products' complexes, and a metal's uptake of water are all taken to be fast.", "barriers_and_rates": "The barrier is the largest rise in free energy along the path, from the separate reactants, their complex, or any intermediate that is reached before that rise's top. B3LYP-D4, with estimated thermal terms, judges which minima off the path are so reached. But where such a minimum seemed deep enough to raise the barrier, and its way in lay within about 30 kJ/mol of that top, ωB97M-V at 25 °C settles it for all methods. Every method's barrier is along the path that is lowest by ωB97M-V, which needn't be its own lowest. Rates are Eyring's, with no tunnelling or recrossing. The continuum is that of pure water at 25 °C at every temperature, which is a rough stand-in for a hot or concentrated bath, and its own entropy is counted in the energy. Bringing molecules together costs a gas's entropy here, so a barrier from the separate reactants probably grows too fast with temperature, by roughly 15 kJ/mol in 100 K, and these rates give no reliable activation energy."}, "known_errors": "These calculations missed their check against measurements, in every method. On 31 measured rates of molecules in water, ωB97M-V's barriers are 13 kJ/mol (17%) off on average, which is over a hundredfold in rate. It orders 49 of 53 clearly different pairs of molecules' rates rightly, but its differences are about as far off as the measured ones are large. Against 19 etch rates of Si, Ge and their compounds, each taken as one site's barrier, it's 27 kJ/mol (30%) off, and orders only 16 of 21 clear pairs rightly, so it doesn't predict selectivities. Its 22 activation energies are 30 kJ/mol (51%) too low on average. No molecule tested an oxidation, fluoride's attack on Si, or any bond of Si or Ge but Si–O, and nothing tested HfO₂, ZrO₂, a low-k film or any III–V compound but AlN. For Si–Si and Si–H bonds, ωB97M-V's barriers are 4 kJ/mol (5%) off on average against five etch rates of silicon, in baths with no oxidant. In our own tests, three new searches in place of the one, with an earlier and less thorough way of following them up, moved 102 barriers by 4 kJ/mol (6%) on average, 13 of them by over 10, and by at most 26. Converging and vibrating the structures again in a triple-zeta basis on every atom moved 21 smaller cases' barriers by 1.2 kJ/mol (1.4%) on average, and by at most 4. The forces leave out the grid's response. Adding it, on a finer grid, moved 34 structures' free energies by 0.3 kJ/mol on average (0.4% of a typical barrier), and by at most 3.", "separate_reactants": {"about": "The zero of every level is the cluster alone at 1 mol/L, and the etchant together with its waters at 13.8 mol/L, which is pure water's 55.3 shared among such clusters, each in the continuum.", "cluster": {"centre": "Si1", "centre's_charge": 0.59, "centre's_neighbours": [{"atoms": "Si1–H2", "group": "H, which leaves", "length_ang": 1.484, "bond_order": 0.97, "charge": -0.15}, {"atoms": "Si1–H3", "group": "H", "length_ang": 1.484, "bond_order": 0.97, "charge": -0.15, "angle_from_the_leaving_atom": 109}, {"atoms": "Si1–H4", "group": "H", "length_ang": 1.484, "bond_order": 0.97, "charge": -0.15, "angle_from_the_leaving_atom": 109}, {"atoms": "Si1–H5", "group": "H", "length_ang": 1.484, "bond_order": 0.97, "charge": -0.15, "angle_from_the_leaving_atom": 109}], "highest_filled_eV": -12.002, "lowest_empty_eV": 1.336}, "etchant_with_its_waters": {"molecules": "4 H₂O", "highest_filled_eV": -11.552}}, "mechanism": "direct: no adduct of the new group was found to lie on the path", "lowest_path_found": [{"point": "the reactants' complex", "molecules": "SiH₄ + 4 H₂O", "free_energy_at_25_C_kJ_per_mol": {"ωB97M-V": 17.2, "PBE0-D3(BJ)": 15.6, "r²SCAN-D4": 16.5, "LC-ωPBE-D3(BJ)": 16.5, "CCSD(T)": 18.1, "ωB97M-V in C-PCM": 22.1}, "energy_without_thermal_terms_by_ωB97M-V_kJ_per_mol": -11.3, "centre": "Si1", "centre's_charge": 0.57, "centre's_neighbours": [{"atoms": "Si1–H2", "group": "H, which leaves", "length_ang": 1.483, "bond_order": 0.96, "charge": -0.15}, {"atoms": "Si1–H7", "group": "H", "length_ang": 1.483, "bond_order": 0.96, "charge": -0.14, "angle_from_the_leaving_atom": 110}, {"atoms": "Si1–H8", "group": "H", "length_ang": 1.485, "bond_order": 0.96, "charge": -0.14, "angle_from_the_leaving_atom": 109}, {"atoms": "Si1–H9", "group": "H", "length_ang": 1.483, "bond_order": 0.96, "charge": -0.15, "angle_from_the_leaving_atom": 110}]}, {"point": "saddle 1", "what": "Between the two ends of its descents, Si1–O6 forms, Si1–H2 breaks, H10 moves from O3 to H2, H12 moves from O4 to O3, H14 moves from O5 to O4 and H16 moves from O6 to O5.", "unstable_mode_per_cm": "536i", "that_mode_mostly_changes": ["O4–H12", "O3–H12"], "free_energy_at_25_C_kJ_per_mol": {"ωB97M-V": 130.1, "PBE0-D3(BJ)": 117.8, "r²SCAN-D4": 110.5, "LC-ωPBE-D3(BJ)": 126.4, "CCSD(T)": 144.6, "ωB97M-V in C-PCM": 137.9}, "energy_without_thermal_terms_by_ωB97M-V_kJ_per_mol": 94.6, "centre": "Si1", "centre's_charge": 0.74, "centre's_neighbours": [{"atoms": "Si1–H2", "group": "H, which leaves", "length_ang": 1.655, "bond_order": 0.62, "charge": -0.32}, {"atoms": "Si1–O6", "group": "OH", "length_ang": 1.826, "bond_order": 0.44, "charge": -0.95, "hydrogen_bonds_accepted": 1, "angle_from_the_leaving_atom": 174}, {"atoms": "Si1–H7", "group": "H", "length_ang": 1.495, "bond_order": 0.89, "charge": -0.21, "angle_from_the_leaving_atom": 88}, {"atoms": "Si1–H8", "group": "H", "length_ang": 1.499, "bond_order": 0.89, "charge": -0.22, "angle_from_the_leaving_atom": 87}, {"atoms": "Si1–H9", "group": "H", "length_ang": 1.493, "bond_order": 0.9, "charge": -0.19, "angle_from_the_leaving_atom": 89}], "other_changing_bonds": [{"atoms": "H2–H10", "length_ang": 1.358, "bond_order": 0.13}, {"atoms": "O3–H10", "length_ang": 1.033, "bond_order": 0.67}, {"atoms": "O3–H12", "length_ang": 1.171, "bond_order": 0.46}, {"atoms": "O4–H12", "length_ang": 1.254, "bond_order": 0.38}, {"atoms": "O5–H14", "length_ang": 1.615, "bond_order": 0.16}]}, {"point": "the products' complex", "molecules": "SiH₄O + H₂ + 3 H₂O", "free_energy_at_25_C_kJ_per_mol": {"ωB97M-V": -41.0, "PBE0-D3(BJ)": -35.6, "r²SCAN-D4": -45.3, "LC-ωPBE-D3(BJ)": -37.9, "CCSD(T)": -41.3, "ωB97M-V in C-PCM": -45.8}, "energy_without_thermal_terms_by_ωB97M-V_kJ_per_mol": -51.8, "centre": "Si1", "centre's_charge": 1.04, "centre's_neighbours": [{"atoms": "Si1–H2", "group": "H₂, which leaves", "length_ang": 3.972, "bond_order": 0, "charge": 0.0}, {"atoms": "Si1–O5", "group": "OH", "length_ang": 1.654, "bond_order": 0.76, "charge": -0.91, "hydrogen_bonds_accepted": 1}, {"atoms": "Si1–H7", "group": "H", "length_ang": 1.481, "bond_order": 0.93, "charge": -0.17}, {"atoms": "Si1–H8", "group": "H", "length_ang": 1.486, "bond_order": 0.91, "charge": -0.19}, {"atoms": "Si1–H9", "group": "H", "length_ang": 1.485, "bond_order": 0.9, "charge": -0.19}], "imaginary_modes_counted_as_real_per_cm": ["48i"]}], "barrier": {"at_25_C_kJ_per_mol": {"ωB97M-V": 130.1, "PBE0-D3(BJ)": 117.8, "r²SCAN-D4": 110.5, "LC-ωPBE-D3(BJ)": 126.4, "CCSD(T)": 144.6, "ωB97M-V in C-PCM": 137.9}, "range_over_the_methods_kJ_per_mol": 34.1, "that_range_as_percent_of_ωB97M-V's_barrier": 26, "by_ωB97M-V_it_runs": "from the separate reactants to saddle 1", "its_parts_by_ωB97M-V_kJ_per_mol": {"energy_in_a_vacuum": 132.4, "the_continuum": -37.8, "zero_point_energy": -1.7, "thermal_enthalpy": -5.8, "minus_T_times_entropy": 43.1}, "the_same_rise_by_the_structures'_B3LYP-D4_kJ_per_mol": 142.1}, "rates": [{"celsius": 25, "barrier_by_ωB97M-V_kJ_per_mol": 130.1, "log10_of_the_rate_per_second_in_pure_water": {"ωB97M-V": -10.0, "PBE0-D3(BJ)": -7.8, "r²SCAN-D4": -6.6, "LC-ωPBE-D3(BJ)": -9.3, "CCSD(T)": -12.5, "ωB97M-V in C-PCM": -11.4}}, {"celsius": 80, "barrier_by_ωB97M-V_kJ_per_mol": 138.3, "log10_of_the_rate_per_second_in_pure_water": {"ωB97M-V": -7.6, "PBE0-D3(BJ)": -5.8, "r²SCAN-D4": -4.7, "LC-ωPBE-D3(BJ)": -7.0, "CCSD(T)": -9.7, "ωB97M-V in C-PCM": -8.7}}, {"celsius": 160, "barrier_by_ωB97M-V_kJ_per_mol": 150.3, "log10_of_the_rate_per_second_in_pure_water": {"ωB97M-V": -5.2, "PBE0-D3(BJ)": -3.7, "r²SCAN-D4": -2.8, "LC-ωPBE-D3(BJ)": -4.7, "CCSD(T)": -6.9, "ωB97M-V in C-PCM": -6.1}}], "net_reaction": {"about": "That bond's reaction with the neutral reagent, between separate molecules in the continuum with no explicit water, each at 1 mol/L but for water, which is pure. Against eight measured equilibria, ωB97M-V's net reactions are 28 kJ/mol (109%) too favourable for the four in which HF replaces a borate's OH, and 6 (47%) off on average for the rest.", "smiles": "O + [SiH4] >> O[SiH3] + [H][H]", "free_energy_at_25_C_kJ_per_mol": {"ωB97M-V": -55.1, "PBE0-D3(BJ)": -47.9, "r²SCAN-D4": -58.9, "LC-ωPBE-D3(BJ)": -51.0, "CCSD(T)": -54.7, "ωB97M-V in C-PCM": -62.5}, "energy_without_thermal_terms_by_ωB97M-V_kJ_per_mol": -43.2}, "starts_in_the_search": 9470, "series": ["Si–H, with H or SiH₃ on the centre, in which what changes is the number of SiH₃ groups on the centre", "Si–H, with H or GeH₃ on the centre, in which what changes is the number of GeH₃ groups on the centre", "Si–H, with H or OH on the centre, in which what changes is the number of OH groups on the centre", "Si–H, with H or F on the centre, in which what changes is the number of F groups on the centre", "Si–H, with H or NH₂ on the centre, in which what changes is the number of NH₂ groups on the centre", "Si–H, with H or CH₃ on the centre, in which what changes is the number of CH₃ groups on the centre", "SiH₃–H with each etchant"], "structures_ang": {"the separate cluster": ["Si 0.000 0.000 0.000", "H 0.096 1.354 0.601", "H 1.251 -0.303 -0.740", "H -0.196 -1.005 1.074", "H -1.151 -0.045 -0.936"], "the reactants' complex": ["Si 1.832 -1.253 -0.839", "H 2.256 0.054 -0.282", "O -0.155 0.421 2.189", "O -1.590 0.765 -1.411", "O 0.099 2.265 0.163", "O -1.883 -1.049 0.637", "H 1.147 -2.046 0.211", "H 3.026 -1.996 -1.315", "H 0.907 -1.031 -1.977", "H -0.577 0.848 2.950", "H -0.019 1.145 1.528", "H -1.118 0.344 -2.146", "H -1.724 0.043 -0.747", "H -0.465 1.774 -0.485", "H 0.997 2.215 -0.199", "H -1.269 -0.593 1.266", "H -1.466 -1.905 0.457"], "saddle 1": ["Si 0.541 -0.757 1.366", "H -1.018 -0.726 1.919", "O -2.374 0.362 0.280", "O -1.104 0.790 -1.741", "O 1.516 0.620 -1.616", "O 2.216 -0.644 0.648", "H 0.507 0.737 1.363", "H 0.042 -1.587 0.222", "H 0.949 -1.482 2.606", "H -1.819 -0.112 1.010", "H -2.654 1.215 0.657", "H -1.737 0.564 -0.682", "H -1.368 0.142 -2.415", "H -0.094 0.723 -1.660", "H 1.921 1.501 -1.607", "H 1.862 0.160 -0.795", "H 2.614 -1.506 0.446"], "the products' complex": ["Si -0.498 -0.153 2.587", "H 2.044 -1.345 -0.222", "O 0.518 1.932 -0.441", "O 0.334 0.347 -2.661", "O -0.855 0.184 1.007", "O -1.000 -1.527 -1.148", "H -1.330 -1.319 2.964", "H -0.825 0.998 3.467", "H 0.939 -0.486 2.758", "H 0.500 1.439 -1.302", "H 0.048 2.763 -0.611", "H 2.380 -0.681 -0.063", "H -1.928 -1.645 -1.403", "H -0.140 -0.391 -2.202", "H -0.346 0.899 0.524", "H 1.186 -0.028 -2.931", "H -1.026 -0.985 -0.324"]}, "run_times": ["search by a learned potential (OrbMol-v2) plus a model of solvation, 2 runs (12 to 17 atoms): 287 to 1,205 s each on 16 vCPUs (AMD EPYC).", "convergence of saddles, with the descents to their ends, by B3LYP-D4 in C-PCM water, in PySCF (17 atoms): 390 s on 4 vCPUs (AMD EPYC).", "relaxation of the lowest candidates by B3LYP-D4 in C-PCM water, in PySCF, 7 runs (2 to 17 atoms): 12 to 236 s each on 4 vCPUs (AMD EPYC).", "vibrations by B3LYP-D4 in C-PCM water, in PySCF, 3 runs (17 atoms): 117 to 170 s each on 16 vCPUs (AMD EPYC).", "search by a learned potential (OrbMol-v2) plus a model of solvation, 4 runs (2 to 6 atoms): 10 to 18 s each on 4 vCPUs (AMD EPYC).", "vibrations by B3LYP-D4 in C-PCM water, in PySCF, 5 runs (2 to 12 atoms): 4 to 235 s each on 4 vCPUs (AMD EPYC, Intel Xeon).", "def2-TZVPD single points in PySCF, in four functionals in SMD water, and in ωB97M-V also in C-PCM and a vacuum, 8 runs (2 to 17 atoms): 5 to 227 s each on 4 vCPUs (AMD EPYC, Intel Xeon)."]}